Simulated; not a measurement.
{"formula": "FeSi2", "space_group": "P4/mmm", "property": "surface energy and work function", "of": {"face": "(0 0 1)", "termination": "Si, with Fe at 1.38 Å beneath it as cut"}, "method": {"name": "r²SCAN on a slab", "program": "dft", "known_error": "In our r²SCAN tests, work functions were 0.2 eV too low on average and up to 0.7 (37 faces of 16 crystals), and five elements' mean surface energies within 21% of measurement; compounds' are untested."}, "notes": ["The surface stress is rough: in our test on one face of a metal, it went from 0.8 to 1.9 N/m with the mesh and the thickness.", "The cut breaks 13.9 Si–Si (2.34 Å) bonds per nm², for the two new faces together.", "The slab is bare and stoichiometric. A learned potential (PET-OMat) chose its cut and starting positions, from which r²SCAN relaxed it. A reconstruction may have been missed, and no other thickness was tried.", "The remaining notes are on the crystal's structure and ground state.", "A real form can lie above another if it is made at high pressure or temperature. DFT can also misrank two forms, as r²SCAN puts rutile above anatase, and hcp Co above bcc.", "r²SCAN puts the magnetic metals Cr, Fe and Co too low in energy beside many of their compounds, so one that has been made can seem unstable, most of all where that element is among its competing phases."], "caution": "Some of these results are doubtful; see the notes after them.", "structure": {"cell": {"a": 2.684, "c": 5.102}, "sites": [["Fe", "1a", 0, 0, 0], ["Si", "2h", 0.5, 0.5, 0.2708]], "relaxed_in": "r²SCAN", "starting_structure": "a calculated one from the Materials Project", "slab": {"atoms": 9, "thickness_A": 15.3, "surface_cell": {"a": 2.68, "b": 2.68, "gamma": 90.0}}}, "values": {"surface_energy_J_per_m2": 2.3, "work_function_eV": 5.6, "tensile_surface_stress_averaged_over_directions_N_per_m": 3.7, "outer_atoms_move_out_from_slab_middle_A": {"Si": 0.15}}, "measured": ["Measured on FeSi2 (Cmce): work function 4.7 eV (film, ultraviolet photoelectron spectroscopy)."], "ground_state": {"method": "r²SCAN", "program": "dft", "energy_above_hull_meV_per_atom": 71, "magnetic_order": "ferromagnetic", "kind_of_order_is_decided_in_this_method": false}, "notes_on_the_results": {"notes": ["The slab loses the crystal's weak moments, of up to 0.18 μB, so its energy is counted from the crystal without them. A run can lose moments even where they would lower its energy, so a slab with moments may be lower.", "The remaining notes are on the crystal's structure and ground state.", "The crystal lies 71 meV per atom above another structure of this formula, a measured one (COD 2106045) in space group Cmce.", "The magnetic order is undecided, since the lowest states are too close to rank with confidence. DFT often gives a metal weak moments that the real one lacks, so this one's may not be real."]}, "run_times": {"this_property": ["The learned potential PET-OMat, first guess at the structure, which DFT may not use (3 atoms): 9 s on 4 vCPUs (AMD EPYC).", "The learned potential PET-OMat, screening and relaxations of candidate slabs, 3 runs (at most 96 atoms): from 26 s (1 face) to 1.8 min (13 faces) on 16 vCPUs (AMD EPYC), summing to 2.9 min.", "r²SCAN relaxation in a fixed cell, 6 runs (spin-polarised, cell with vacuum): from 10 s (9 atoms, 196 k-points, 5 steps) to 69 s (24 atoms, 56 k-points, 5 steps) on 16 vCPUs (AMD EPYC), summing to 3.2 min.", "r²SCAN single point, 3 runs: from 10 s (15 atoms, 210 k-points, cell with vacuum) to 22 s (24 atoms, 126 k-points, cell with vacuum) on 16 vCPUs (AMD EPYC), summing to 46 s.", "r²SCAN single point, 6 runs: from 8 s (3 atoms, 5,733 k-points) to 30 s (3 atoms, 5,880 k-points, spin-polarised) on 4 vCPUs (AMD EPYC), summing to 98 s.", "Together these used 1.9 vCPU-hours.", "These runs were for 3 cuts of its faces together."]}}